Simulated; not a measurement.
{"formula": "MgCdTe2", "space_group": "P-4m2", "property": "point defect", "of": {"defect": "Li on Mg's site"}, "method": {"name": "DD-RSH-CAM supercell at one k-point, with the atoms held where r²SCAN+rVV10 left them after a search in PBEsol, and corrected for its size", "program": "VASP 6.6.1, with our DFT code for the band gap and the permittivities, and pydefect 0.10.1 for the correction", "known_error": "Four deep acceptors' levels were 0.4 to 1.2 eV deeper than measured."}, "notes": ["Charges from +1 to −1 were calculated, in a supercell of 48 atoms whose images lie 12.1 Å apart. There, at one mean-value k-point, away from Γ, VASP relaxed ten defect structures with PBEsol, and then, with r²SCAN+rVV10, the best at each charge that the defect held. A relaxation stops, often at its first step in the second functional, once it is predicted to gain under 4 meV more in the first or 8 meV in the second, and that gain is counted. One that runs out of steps may have up to 50 meV left. The size correction (after Kumagai and Oba) uses a static permittivity of 8.6 to 8.7 by axis.", "This Li has no valence electron left to give once the defect's charge is −1, so at +1 the further holes are on the host's atoms. Only the nearest neighbours are listed, so longer bonds may be left out.", "The remaining notes are on the crystal's structure and ground state.", "The gap in r²SCAN+rVV10 is typically 20 to 30% too narrow, by our tests.", "With spin–orbit coupling a gap in r²SCAN+rVV10 is usually too narrow, so it needn't be nearer the real one than the gap without."], "caution": "Some of these results are doubtful; see the notes after them.", "values": {"host_band_gap_eV": 2.91, "stable_charges": [1, -1], "further_charges_may_be_stable": true, "transition_levels": [{"charges": "+1/-1", "above_valence_band_eV": 0.47, "below_conduction_band_eV": 2.44}]}, "structure": {"cell": {"a": 4.589, "c": 6.454}, "sites": [["Mg", "1a", 0, 0, 0], ["Cd", "1c", 0.5, 0.5, 0.5], ["Te", "2g", 0, 0.5, 0.2445]], "relaxed_in": "r²SCAN+rVV10", "starting_structure": "a calculated one from the Materials Project"}, "ground_state": {"method": "r²SCAN+rVV10", "program": "our DFT code", "energy_above_hull_meV_per_atom": 3, "magnetic_order": "none"}, "notes_on_the_results": {"notes": ["VASP then ran DD-RSH-CAM on three of the defect's structures and on the perfect cell, with the atoms held. Those are the states that were stable in r²SCAN or might become so, and the hybrid hasn't tested any other charge. The valence-band top is the perfect cell's highest level, moved by r²SCAN's step from its k-point to the true top, and the gap of 2.9 eV is DD-RSH-CAM's by our DFT code. These values leave out spin–orbit coupling, which narrows the ground state's gap by 0.25 eV. DD-RSH-CAM's share of exact exchange falls from 100% at short range to 16% at long range, which is the inverse of the crystal's electronic permittivity, and is half way between at 0.4 Å.", "As the Fermi level rises through the gap, the defect's charge goes from +1 to −1. (+1/−1) lies 0.47 eV above the valence-band top and 2.44 eV below the conduction-band bottom. It takes more than one electron at once, but there the charge 0 lies 0.07 eV higher, so near that a negative U isn't shown.", "Counting from the valence-band top, the study from r²SCAN+rVV10's energies, in HSE06's gap of 2.4 eV, has (0/−1) at 0.41 eV. That puts (0/−1) 1.96 eV below HSE06's conduction-band bottom. That study's energy at a charge of 0 isn't plain r²SCAN's, whose self-interaction tends to spread a carrier. The trapped hole's energy is taken from its orbital, as calculated in the same structure without that carrier.", "At a charge of −1, it has 4 Te at 2.71 Å, where Mg had 4 Te at 2.78 Å. At a charge of +1, it has 4 Te at 2.59 to 2.76 Å, where Mg had 4 Te at 2.78 Å, and lies 0.5 Å off the site, and 2 Te atoms have moved 0.8 to 0.9 Å off their sites, and two Te have formed a bond of 2.85 Å.", "With self-interaction taken out, the study in r²SCAN traps a hole 0.41 eV from the valence-band top, at a charge of 0. Methods can differ by half an eV or more on such a carrier, even on one structure.", "No starting structure put a second hole into the first one's distortion, so a state with two may lie lower than any here, which would deepen its level or add one."]}, "run_times": {"this_property": ["Our DFT code, r²SCAN DFPT permittivity and Born charges with their ground state (4 atoms, 108 k-points, further k-points of its own for the field's response): 43 s on 4 vCPUs (Intel Xeon 6975P-C).", "Our DFT code, RPA@r²SCAN dielectric matrix at one q-point with its ground state (4 atoms, 4 k-points, 1,220 empty bands, 150 eV screening cutoff): 11 s on 16 vCPUs (Intel Xeon).", "Our DFT code, DD-RSH-CAM single point (4 atoms, 64 k-points): 13 s on 16 vCPUs (Intel Xeon 6975P-C).", "Our DFT code, DD-RSH-CAM's screened stand-in single point with band energies (4 atoms, 64 k-points, bands at 1 k-point): 21 s on 16 vCPUs (AMD EPYC).", "Our DFT code, r²SCAN single point, 2 runs (4 atoms): 6 s (64 k-points) and 6 s (256 k-points) on 4 vCPUs (AMD EPYC).", "Our DFT code, r²SCAN single point with band energies, 3 runs (4 atoms): from 4 s (245 k-points, bands at 4 k-points) to 9 s (64 k-points, bands at 66 k-points) on 4 vCPUs, summing to 19 s.", "Our DFT code, HSE06 single point with band energies (4 atoms, 64 k-points, bands at 1 k-point): 11 s on 16 vCPUs (AMD EPYC).", "Our DFT code, r²SCAN DFPT Γ-point phonons, permittivity and Born charges with their ground state (4 atoms, 108 k-points, further k-points of its own for the field's response): 1.9 min on 4 vCPUs (Intel Xeon Platinum 8259CL).", "pydefect, finite-size charge corrections, 14 runs: 2 to 3 s each on 4 vCPUs, summing to 29 s.", "Its runs, timed or not, include those on the perfect crystal, and the semilocal search for the defect's structures."]}}